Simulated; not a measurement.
{"formula": "YBO2Se", "space_group": "Cmc2_1", "property": "Seebeck coefficient against doping and temperature", "of": {"carriers": "holes"}, "method": {"name": "Boltzmann equation at a constant relaxation time, on HSE06's bands with spin–orbit coupling, as our own script fitted them to its levels and r²SCAN's", "program": "The DFT code and BoltzTraP2 26.3.1", "known_error": "In our only tests with gaps over 1 eV in r²SCAN, on three oxides and TiCoSb, whose gaps reach 2.2 eV, it fell short of all 14 measured coefficients, typically by a third. Our checks add no k-points between the lines that a note describes, so a value can occasionally be off by several times what they show, above all where many bands cross near an edge, as in a supercell."}, "notes": ["Each mass is that of one parabolic band with as many holes and the same conductivity or Seebeck coefficient.", "While one sign of carrier conducts, the coefficient depends on how the relaxation time changes with energy, and not on its length. The second set of values has scattering in proportion to the density of states, which in doped crystals missed measurements by more, nearly always falling short, and sometimes had the wrong sign.", "The highest power factor is sought among the dopings of 10¹⁷ to 10²¹ per cm³ that give the coefficient the carriers' own sign, and leave the Fermi level within 0.5 eV of the gap.", "Doping only moves the Fermi level in the static crystal's bands, which is crude at 10²¹ per cm³. Phonon drag and polarons are left out, and whether the crystal can be so doped or so heated isn't calculated.", "The remaining notes are on the crystal's structure and ground state.", "The gap in r²SCAN is typically 20 to 30% too narrow, by our tests."], "caution": "Some of these results are doubtful; see the notes after them.", "structure": {"cell": {"a": 5.635, "b": 16.49, "c": 4.18}, "sites": [["Y", "4a", 0, 0.1805, 0], ["B", "4a", 0, 0.0403, 0.4118], ["O", "4a", 0, 0.0315, 0.0808], ["O", "4a", 0, 0.116, 0.5155], ["Se", "4a", 0, 0.31, 0.5076]], "relaxed_in": "r²SCAN", "starting_structure": "a calculated one from the Open Quantum Materials Database"}, "values": {"net_doping_per_cm3": [1e+18, 1e+19, 1e+20, 1e+21], "seebeck_coefficient_microvolt_per_K": {"300 K": [526, 328, 134, 14], "600 K": [587, 389, 192, 34], "900 K": [624, 426, 229, 63]}, "seebeck_coefficient_with_scattering_by_density_of_states_microvolt_per_K": {"300 K": [518, 320, 125, -2], "600 K": [574, 376, 178, -1], "900 K": [604, 406, 207, 11]}, "seebeck_coefficient_by_axis_microvolt_per_K": {"a": {"300 K": [524, 326, 131, 17], "600 K": [584, 386, 189, 49], "900 K": [625, 427, 231, 89]}, "b": {"300 K": [null, null, null, null], "600 K": [null, null, null, null], "900 K": [null, null, null, null]}, "c": {"300 K": [528, 330, 136, 12], "600 K": [589, 391, 194, 24], "900 K": [624, 425, 227, 45]}}, "conductivity_over_relaxation_time_1e18_per_ohm_m_s": {"300 K": [0.038, 0.38, 3.7, 25], "600 K": [0.035, 0.35, 3.4, 23], "900 K": [0.032, 0.32, 3.1, 22]}, "conductivity_over_relaxation_time_by_axis_1e18_per_ohm_m_s": {"a": {"300 K": [0.045, 0.45, 4.3, 27], "600 K": [0.041, 0.4, 3.9, 26], "900 K": [0.037, 0.37, 3.5, 26]}, "b": {"300 K": [null, null, null, null], "600 K": [null, null, null, null], "900 K": [null, null, null, null]}, "c": {"300 K": [0.07, 0.69, 6.8, 47], "600 K": [0.065, 0.65, 6.4, 43], "900 K": [0.06, 0.6, 5.8, 39]}}, "fermi_level_below_the_valence_band_top_eV": {"300 K": [-0.1, -0.04, 0.04, 0.33], "600 K": [-0.25, -0.13, 0.01, 0.31], "900 K": [-0.41, -0.23, -0.04, 0.29]}, "conductivity_mass_in_electron_masses": {"300 K": [0.74, 0.74, 0.76, 1.1], "600 K": [0.8, 0.8, 0.82, 1.2], "900 K": [0.88, 0.88, 0.91, 1.3]}, "seebeck_mass_in_electron_masses": {"300 K": [1.3, 1.3, 1.1, 0.45], "600 K": [1.0, 1.0, 0.96, 0.56], "900 K": [0.92, 0.92, 0.88, 0.72]}, "highest_power_factor_over_relaxation_time_1e10_W_per_m_K2_s": {"300 K": 6.9, "600 K": 13, "900 K": 18}, "doping_at_that_power_factor_per_cm3": {"300 K": 6e+19, "600 K": 1e+20, "900 K": 2e+20}, "seebeck_coefficient_at_that_power_factor_microvolt_per_K": {"300 K": 171, "600 K": 173, "900 K": 174}, "gap_of_these_bands_eV": 3.23}, "ground_state": {"method": "r²SCAN", "program": "dft", "energy_above_hull_meV_per_atom": 0, "magnetic_order": "none"}, "notes_on_the_results": {"notes": ["The bands are r²SCAN's, corrected by a fit to HSE06's own levels at 56 k-points. Near the edges the fit misses a point that is left out of it by about 1 meV, on average.", "The bands have a gap of 3.23 eV, against a gap of 2.72 eV in r²SCAN with spin–orbit coupling.", "Within 0.3 eV of their top, the valence bands have maxima at Γ (one valley).", "The sums count the calculated bands' states within 1.2 eV of the band edges, with BoltzTraP2's limit on the Fermi function's argument (fd._FD_XMAX) set to 60. For the second set, our script finds the mean squared velocity at each energy in bins of 0.005 meV, on up to eight randomly shifted k-meshes.", "BoltzTraP2 interpolated the bands from 562 k-points that symmetry leaves distinct, and misses further points near the edges by about 1 meV. The crystal's lattice planes lie up to 8.2 Å apart, so each k-point near a band edge was put on a line of 16 across the zone, at right angles to those planes. As a check, the sums were repeated with lines of half as many, and with a Fourier series that is smoother from one line to the next, each time with other random shifts. That changes the given tables of Seebeck coefficients and conductivities by 4% or less, with a coefficient's size taken as at least 86 μV/K and at most 500. The values along an axis are null wherever it conducts under 2% as well as the best, since the fit's errors of a few meV can exceed the bands' own dispersion along it.", "The values without an axis are for grains of all orientations side by side. It can conduct under 5% as well along b as it does at best, so the coefficient there is of little use."]}, "run_times": {"this_property": ["r²SCAN+SOC single point with band energies, 8 runs (10 atoms, 48 k-points): from 12 s (bands at 8 k-points) to 4.3 min (bands at 145 k-points) on 16 vCPUs, summing to 7.8 min.", "Gaussian-process model of a hybrid's correction to the bands, 3 runs: 2 s each on 4 vCPUs (AMD EPYC), summing to 6 s.", "HSE06+SOC single point with band energies, 2 runs (10 atoms, 18 k-points, light settings): 3.2 min (bands at 20 k-points) and 3.6 min (bands at 28 k-points) on 16 vCPUs (AMD EPYC).", "BoltzTraP2, band interpolation and Boltzmann transport, 3 runs (10 atoms, 14 bands): from 20 s (562 irreducible k-points) to 30 s (400 irreducible k-points) on 4 vCPUs (AMD EPYC), summing to 80 s.", "BoltzTraP2, band interpolation and search for valleys (10 atoms, 14 bands, 279 irreducible k-points): 4 s on 4 vCPUs (AMD EPYC).", "Together these used 4.0 vCPU-hours."]}}